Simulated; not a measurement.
{"formula": "SrGe", "space_group": "Cmcm", "property": "Bader charges", "method": {"name": "r²SCAN, with Bader's analysis of the density", "program": "our DFT code", "known_error": "In our tests on over 100 crystals, our DFT code's and VASP's mean charges of an element differed by 0.01 e in the median, and by about 0.3 e at most, in perchlorates, where our DFT code's match a calculation with all the electrons."}, "notes": ["A Bader charge is not an oxidation state: in a salt it's usually smaller, and in an alloy it also counts how the atoms share the space.", "Our own script averages the atoms' charges, and gives any maximum of the density on a bond between two like atoms of a non-metal or metalloid to those atoms.", "Electrons between the atoms, as in an electride, count as an atom's unless the density has a maximum there."], "caution": "The crystal's structure or ground state is in some doubt; see the notes after the results.", "structure": {"cell": {"a": 4.829, "b": 11.385, "c": 4.191}, "sites": [["Sr", "4c", 0, 0.1364, 0.25], ["Ge", "4c", 0, 0.4297, 0.25]], "relaxed_in": "r²SCAN", "starting_structure": "a measured one from the Crystallography Open Database"}, "values": {"mean_charges_e": {"Sr": 1.31, "Ge": -1.31}, "mean_basin_volumes_Å3": {"Sr": 21.6, "Ge": 36.0}}, "ground_state": {"method": "r²SCAN", "program": "our DFT code", "energy_above_hull_meV_per_atom": 0, "magnetic_order": "none"}, "notes_on_the_results": {"notes": ["The remaining notes are on the crystal's structure and ground state.", "Learned potentials relaxed some other structures of this formula and put them higher, and DFT didn't calculate them, so one may still be lower."]}, "run_times": {"this_property": ["Our DFT code, r²SCAN single point with Bader charges (4 atoms, 1,920 k-points): 11 s on 4 vCPUs (AMD EPYC)."]}}